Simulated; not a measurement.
{"formula": "Nb5Pt3O", "space_group": "P6_3/mcm", "property": "Bader charges", "method": {"name": "r²SCAN, with Bader's analysis of the density", "program": "our DFT code", "known_error": "In our tests on over 100 crystals, our DFT code's and VASP's mean charges of an element differed by 0.01 e in the median, and by about 0.3 e at most, in perchlorates, where our DFT code's match a calculation with all the electrons."}, "notes": ["Sites are numbered by element in the order of the structure's list, and are given only where an element's atoms differ by 0.05 e or more.", "A Bader charge is not an oxidation state: in a salt it's usually smaller, and in an alloy it also counts how the atoms share the space.", "Our own script averages the atoms' charges, and gives any maximum of the density on a bond between two like atoms of a non-metal or metalloid to those atoms.", "Electrons between the atoms, as in an electride, count as an atom's unless the density has a maximum there.", "The values leave out spin–orbit coupling."], "structure": {"cell": {"a": 7.997, "c": 5.035}, "sites": [["Nb", "4d", "1/3", "2/3", 0], ["Nb", "6g", 0.237, 0, 0.25], ["Pt", "6g", 0.5957, 0, 0.25], ["O", "2b", 0, 0, 0]], "relaxed_in": "r²SCAN", "starting_structure": "a calculated one from the Materials Project"}, "values": {"mean_charges_e": {"Nb": 1.32, "Pt": -1.74, "O": -1.37}, "charges_of_unlike_sites_e": {"Nb1": 1.11, "Nb2": 1.46}, "mean_basin_volumes_Å3": {"Nb": 13.2, "Pt": 21.4, "O": 9.5}}, "ground_state": {"method": "r²SCAN", "program": "our DFT code", "energy_above_hull_meV_per_atom": 26, "magnetic_order": "none"}, "run_times": {"this_property": ["Our DFT code, r²SCAN single point with Bader charges (18 atoms, 490 k-points): 13 s on 16 vCPUs (AMD EPYC)."]}}